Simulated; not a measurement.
{"formula": "Hf2TiAl3", "space_group": "P6_3/mmc", "property": "relaxed structure and formation energy", "method": {"name": "r²SCAN", "program": "dft", "known_error": "On alloys and other crystals with few anions or none in our tests, it missed measured formation enthalpies by 0.05 eV per atom and volumes by 1.5% on average. Its competing phases and elements may have used any of our builds. Put on one zero, their energies agreed within 0.13 meV per atom in nine of ten, but about one magnetic run in fifty ended in another state."}, "notes": ["A learned potential took the relaxation's first steps, and DFT finished it. No distortion of lower symmetry was looked for, except any that an order of spins or orbitals brings, so the crystal may be unstable against one.", "The values with spin–orbit coupling rest on a further run, with no atom moved and the spins started along c. All the others leave it out.", "The hull is built from a list of measured and predicted phases of these elements, in the same method. Most of those were relaxed by a learned potential and then loosely by DFT, which in a few left the potential's cell as it was.", "In our tests the cohesive energies of 22 transition metals missed by 0.4 eV per atom on average, and a compound carries its elements' errors in proportion.", "The states at the Fermi level are averaged over about 0.1 eV.", "The formation energy is relative to hcp Hf, ω-Ti (lower in r²SCAN than its usual form) and fcc Al.", "Our list of phases has no other structure of this formula, so none was compared.", "r²SCAN can give a metal moments that are too large, or that the real one lacks, and can choose the wrong order."], "structure": {"cell": {"a": 5.353, "c": 8.678}, "sites": [["Hf", "4f", "1/3", "2/3", 0.0523], ["Ti", "2a", 0, 0, 0], ["Al", "6h", 0.8289, 0.6578, 0.25]], "relaxed_in": "r²SCAN", "before_relaxation": {"source": "a calculated one from the Alexandria database", "space_group": "P6_3/mmc", "cell": {"a": 5.376, "c": 8.675}, "sites": [["Hf", "4f", "1/3", "2/3", 0.0505], ["Ti", "2a", 0, 0, 0], ["Al", "6h", 0.8289, 0.6578, 0.25]]}}, "values": {"formation_energy_eV_per_atom": -0.421, "energy_above_hull_meV_per_atom": 53, "cohesive_energy_eV_per_atom": 5.12, "band_gap_eV": 0.0, "states_at_fermi_level_per_eV_per_atom": 0.66, "unenhanced_sommerfeld_coefficient_mJ_per_K2_per_mol_of_atoms": 1.55, "density_g_per_cm3": 7.49, "volume_Å3_per_atom": 17.95, "magnetic_order": "ferromagnetic", "kind_of_order_is_decided_in_this_method": true, "net_moment_μB_per_formula_unit": 0.87, "formation_energy_with_spin_orbit_eV_per_atom": -0.423, "band_gap_with_spin_orbit_eV": 0.0, "states_at_fermi_level_with_spin_orbit_per_eV_per_atom": 0.66, "dimensions_of_bonding": 3, "is_polar": false, "nearest_neighbours_Å": {"Al–Al": 2.61, "Ti–Al": 2.69, "Hf–Al": 3.02}, "neighbours": {"Hf": "9 Al (3 at 3.02 and 6 at 3.18 Å), 3 Ti at 3.12 Å and 4 Hf (3 at 3.22 and 1 at 3.43 Å)", "Ti": "6 Al at 2.69 Å and 6 Hf at 3.12 Å [icosahedron]", "Al": "4 Al (2 at 2.61 and 2 at 2.75 Å), 2 Ti at 2.69 Å and 6 Hf (2 at 3.02 and 4 at 3.18 Å) [icosahedron]"}, "lowest_mixture_of_other_formulas": [{"formula": "Hf2Ti2Al3", "space_group": "P6/mmm", "share_of_atoms": 0.583, "formation_energy_eV_per_atom": -0.457, "structure_is_by_analogy": true}, {"formula": "Hf6Al7", "space_group": "R-3m", "share_of_atoms": 0.217, "formation_energy_eV_per_atom": -0.489, "structure_is_from": "Alexandria"}, {"formula": "HfAl2", "space_group": "P6_3/mmc", "share_of_atoms": 0.2, "formation_energy_eV_per_atom": -0.512, "structure_is_from": "the Materials Project"}], "energy_above_that_mixture_meV_per_atom": 53}, "run_times": {"relaxation_and_ground_state": ["The learned potential PET-MAD, first guess at the structure, which DFT may not use (12 atoms): 11 s on 4 vCPUs (AMD EPYC).", "r²SCAN single point, 4 runs (12 atoms): from 10 s (196 k-points, light settings) to 23 s (192 k-points, spin-polarised, light settings) on 4 vCPUs, summing to 68 s.", "r²SCAN single point, 7 runs (spin-polarised): from 15 s (12 atoms, 486 k-points) to 61 s (24 atoms, 300 k-points) on 16 vCPUs (AMD EPYC), summing to 3.7 min.", "r²SCAN relaxation, 3 runs (spin-polarised): from 10 s (12 atoms, 245 k-points, 6 steps) to 43 s (24 atoms, 147 k-points, 5 steps) on 16 vCPUs (AMD EPYC), summing to 93 s.", "r²SCAN single point (12 atoms, 196 k-points, spin-polarised, light settings): 89 s on 4 vCPUs (Intel Xeon).", "r²SCAN single point (24 atoms, 96 k-points, spin-polarised, light settings): 52 s on 16 vCPUs (AMD EPYC).", "r²SCAN single point with band energies (12 atoms, 600 k-points, bands at 95 k-points, spin-polarised): 27 s on 16 vCPUs (AMD EPYC).", "r²SCAN single point with density of states (12 atoms, 144 k-points, 1,152-point k-mesh for the density of states, spin-polarised): 15 s on 16 vCPUs (AMD EPYC).", "r²SCAN+SOC single point with density of states (12 atoms, 144 k-points, 1,152-point k-mesh for the density of states): 66 s on 16 vCPUs (AMD EPYC).", "Together these used 2.3 vCPU-hours."]}}